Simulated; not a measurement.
{"formula": "Ti8VSn2", "space_group": "Immm", "property": "Mössbauer parameters", "of": {"nucleus": "119Sn"}, "method": {"name": "r²SCAN", "program": "dft", "known_error": "In our tests its isomer shifts missed 27 measured ones by 0.12 mm/s on average, and its splittings were typically a quarter off, and too large for tin(II)."}, "notes": ["The parameters are for atoms at rest. Velocities are for the γ ray of 23.87 keV. The splitting has the sign of eQVzz, for the excited level's tabulated quadrupole moment Q of −132 mb (Stone, IAEA, INDC(NDS)-0833, 2021).", "The hyperfine field rests on the calculated magnetic order, leaves out its orbital and dipolar parts, and isn't given as a value. At Sb in Pd₂MnSb it was 15% too large (Phys. Rev. C 13, OSTI 7362589).", "The isomer shift is against CaSnO₃ or SnO₂, from the density at the nucleus by a straight line that is fitted to the measured shifts of 27 sites. How well it ranks similar crystals hasn't been tested.", "Spin–orbit coupling is left out, which can move the gradients at and beside Sn. In our tests it moved some heavy elements' by next to nothing, and Bi's in Bi₂Se₃ by over half.", "The gradients are those of the magnetic state, whose order, uneven filling of the orbitals or slight distortion can give a site a gradient or an asymmetry that the structure's symmetry forbids.", "The remaining notes are on the crystal's structure and ground state.", "r²SCAN can give a metal moments that are too large, or that the real one lacks, and can choose the wrong order."], "caution": "The crystal's structure or ground state is in some doubt; see the notes after the results.", "values": {"sites": {"Sn": {"isomer_shift_mm_per_s": 1.52, "quadrupole_splitting_mm_per_s": -0.46, "Vzz_1e21_V_per_m2": 5.04, "asymmetry": 0.77, "Vzz_axis": "along b (towards a neighbouring Ti)", "contact_hyperfine_field_T": null}}}, "structure": {"cell": {"a": 4.739, "b": 6.289, "c": 13.142}, "sites": [["Ti", "4g", 0, 0.2637, 0], ["Ti", "4i", 0, 0, 0.1674], ["Ti", "8l", 0, 0.2229, 0.3719], ["V", "2b", 0, 0.5, 0.5], ["Sn", "4j", 0.5, 0, 0.308]], "relaxed_in": "r²SCAN", "starting_structure": "a calculated one from the Alexandria database"}, "ground_state": {"method": "r²SCAN", "program": "dft", "energy_above_hull_meV_per_atom": 68, "magnetic_order": "antiferromagnetic"}, "notes_on_the_results": {"notes": ["At Sn the calculation gives a contact hyperfine field of size 5.0 T.", "By Löwdin's projections, Sn's valence shell holds 1.39 s and 3.46 p electrons, of which the p orbital along the axis of Vzz holds 1.13 electrons, and the two across it 1.17 each on average. These counts move charge from anions to cations, so they compare only between sites with like neighbours, and to about 0.03 electron. In our tests an imbalance of under 0.2 electron followed the gradient poorly. In a few test crystals an s electron was worth about +3.6 mm/s of shift, and a p electron −0.4.", "The remaining notes are on the crystal's structure and ground state.", "In its magnetic order, a distortion shifts atoms by up to 0.01 Å, which is averaged out in the structure that is given."]}, "run_times": {"this_property": ["r²SCAN single point with electric field gradients, 2 runs (22 atoms, spin-polarised): 3.3 min (288 k-points) and 4.4 min (525 k-points) on 16 vCPUs (AMD EPYC).", "r²SCAN single point (22 atoms, 288 k-points, spin-polarised): 3.0 min on 16 vCPUs (AMD EPYC).", "Together these used 2.9 vCPU-hours."]}}